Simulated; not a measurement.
{"material": "amorphous SiO₂/largely crystalline HfO₂ with an oxide layer of 75% Be and 25% Ge", "family": "dipole layers between amorphous silica and largely crystalline hafnia", "design": {"dopant": "Be", "codopant": "Ge", "share": 25}, "added_cations_1e14_per_cm2": {"Be": 5.44, "Ge": 1.81}, "method": "Learned potentials made this structure. NEP89 quenched the two films, and PET-MAD relaxed them, and then, with every mass set to 25 u, melted the middle of the stack at 5000 K, held it at 3200 K for 4.5 ps, cooled it to 1400 K in 9 ps and then to 100 K, and relaxed it. r²SCAN at 500 eV (PAW, Γ point, dipole correction) then relaxed it for up to 12 steps, towards 0.12 eV/Å. Atoms tagged 0 stayed where the potentials put them, and those tagged 2 moved as one body. The undoped stacks' and crystalline oxides' values were calculated beforehand in the DFT code, with the same PAW files. A threshold shift is the vacuum step of a blank, which is the same stack with a layer of HfO₂, less this stack's.", "check_against_measurements": "This method missed its check: for six elements, differences between mean shifts were 0.32 V off, where 0.25 was allowed and predicting no change gives 0.44. That supports a large change's direction, and not its size. The other quantities are unchecked. No measured shift was compared for Be. No measured shift was compared for Ge.", "limits": "There is no silicon channel, gate metal or fixed charge, and the layer was put at the interface by hand. The potentials have no explicit long-range electrostatics. PET-MAD's energies favour large dipoles more than r²SCAN's do, so it probably exaggerates differences between layers. The slab's free faces can set its gap. The melt's height is fixed by an assumed volume for each oxide, which the added thickness mostly repeats.", "note": "This is one small glass. Its step scatters from glass to glass by 0.6 to 1.2 V, depending on the layer, so only the mean of many is a prediction. A state's shares are as the DFT code divides it among the atoms, and another division would give other shares.", "zero_of_the_shifts": "The blank only adds HfO₂ to HfO₂, which should shift nothing, yet its vacuum step lies 0.26 ± 0.05 V from that of the stack with no layer, for an unknown cause. So the zero of these shifts is unsure by about that much, and those from the blank were mostly more negative than the measured ones.", "threshold_shift_of_all_cells_V": {"mean": 0.095, "standard_error": 0.079, "cells": 124, "mean_from_the_stack_with_no_layer": 0.355}, "r2SCAN": {"vacuum_step_hafnia_less_silica_eV": 0.249, "slab_gap_eV": 3.513, "highest_filled_state_shares": {"O": 0.94, "Si": 0.0, "Hf": 0.05, "Be": 0.0, "Ge": 0.0}, "lowest_empty_state_shares": {"O": 0.66, "Si": 0.33, "Hf": 0.0, "Be": 0.0, "Ge": 0.0}, "threshold_shift_V": -1.217, "largest_force_left_eV_per_angstrom": 0.073, "dopants": {"Be": {"effective_coordination_number": 3.17, "oxygen_bond_angstrom": 1.588, "share_of_its_oxygens_on_Si": 0.19, "share_of_its_oxygens_on_Hf": 0.75}, "Ge": {"effective_coordination_number": 3.98, "oxygen_bond_angstrom": 1.743, "share_of_its_oxygens_on_Si": 0.25, "share_of_its_oxygens_on_Hf": 0.75}}, "Si_O_Si_bridges": 43, "oxygens_on_one_Si": 9, "O_O_bonds": 0}, "structure_from_the_learned_potentials": {"cell_angstrom": [10.5, 10.5, 28.0], "elements": "O O O Si O O Si O O Si Si Si O O Si Si O Si O Si O Si Si Si O O Si O Si O O O Si Si O O Si O O Si O O Si O O O O O O O O O O Si O Si Si O O Si O O O O O O O O Si O O O O Hf Hf O O O O O O O O Hf Hf O O Hf O O O Hf O O O O Hf Hf O O O O Hf O Hf O O O Hf O Hf Hf O O O O O Hf Hf Hf O O O Hf Hf O O Hf O Hf O O O Hf O Hf O O O O Hf O Hf O O Be O Be O Be O O Ge O O Be Be O O O Ge Be", "tags": "011011110011110001000010000011011101011110111101000011001110011110001010212112212221211212111111112222111222212212111221122122111222221121122211111111111111111111", "positions_angstrom": [[9.99, 1.163, 5.327], [6.987, 1.222, 10.862], [5.585, 7.362, 14.204], [6.334, 0.602, 7.116], [10.215, 8.204, 9.261], [9.244, 5.09, 11.36], [7.011, 2.786, 11.273], [0.488, 9.617, 11.159], [8.33, 4.993, 7.819], [7.31, 4.896, 9.083], [0.059, 1.772, 9.218], [3.669, 8.032, 9.314], [8.226, 9.43, 10.557], [3.005, 3.342, 12.32], [10.016, 8.405, 7.707], [2.273, 7.023, 6.937], [2.165, 5.665, 6.038], [8.278, 6.361, 11.364], [5.89, 4.426, 8.403], [10.462, 2.546, 6.116], [2.137, 4.033, 8.108], [7.879, 7.685, 5.893], [2.943, 3.073, 13.934], [8.198, 4.75, 6.202], [9.816, 9.944, 7.206], [5.176, 10.099, 6.564], [4.969, 8.501, 6.786], [7.59, 0.715, 6.098], [9.249, 2.737, 13.516], [7.416, 6.248, 9.961], [8.616, 7.689, 7.331], [5.418, 0.371, 17.479], [0.05, 4.188, 11.255], [9.697, 8.766, 10.687], [2.608, 6.528, 8.462], [7.641, 3.605, 10.012], [9.007, 10.452, 5.881], [2.292, 4.32, 14.686], [3.723, 4.721, 10.173], [7.811, 0.312, 9.848], [2.21, 1.684, 14.37], [3.49, 7.952, 6.342], [4.238, 4.212, 11.669], [9.384, 7.524, 11.628], [9.24, 0.935, 9.501], [5.169, 9.416, 12.737], [8.546, 9.016, 5.13], [0.004, 3.052, 10.142], [6.987, 0.029, 8.481], [0.841, 7.789, 6.986], [8.214, 6.169, 5.359], [1.482, 3.083, 5.755], [4.114, 7.843, 10.809], [3.807, 8.905, 12.117], [6.249, 7.796, 6.048], [5.566, 3.624, 7.004], [2.362, 4.998, 9.402], [5.48, 3.216, 11.418], [1.416, 0.935, 9.545], [2.477, 4.132, 6.523], [10.492, 2.224, 7.698], [7.897, 3.006, 12.606], [3.025, 10.19, 11.419], [2.45, 9.08, 9.178], [4.67, 5.435, 12.558], [5.664, 2.043, 7.316], [4.088, 3.887, 6.376], [4.992, 8.235, 8.375], [1.823, 10.106, 10.36], [6.736, 4.058, 5.955], [1.212, 5.158, 10.527], [9.41, 3.754, 5.772], [3.569, 0.453, 20.857], [3.868, 0.183, 18.79], [2.157, 5.71, 21.342], [0.047, 3.419, 12.697], [7.641, 8.901, 19.173], [8.777, 2.211, 22.821], [8.779, 9.207, 22.822], [6.014, 7.653, 16.74], [1.042, 0.46, 21.056], [6.293, 3.961, 21.057], [0.72, 9.211, 22.868], [9.542, 5.328, 15.865], [10.073, 0.459, 22.448], [0.571, 4.128, 16.913], [0.799, 6.471, 15.766], [2.158, 9.21, 21.342], [5.036, 5.948, 18.832], [8.778, 5.711, 22.824], [2.19, 9.632, 19.244], [2.255, 5.22, 16.442], [2.751, 9.575, 15.398], [10.252, 9.177, 18.467], [9.91, 2.096, 18.369], [4.89, 8.872, 18.927], [6.887, 5.942, 17.551], [0.69, 0.395, 18.44], [8.821, 7.454, 20.864], [3.528, 9.208, 22.815], [8.821, 0.455, 20.865], [0.719, 2.211, 22.869], [6.633, 9.341, 17.586], [8.051, 0.168, 16.516], [1.909, 7.945, 14.738], [6.294, 0.462, 21.056], [3.568, 3.957, 20.858], [1.04, 3.96, 21.054], [4.821, 7.46, 22.443], [10.396, 5.784, 19.117], [7.409, 9.211, 21.349], [2.156, 2.211, 21.341], [2.514, 0.864, 17.346], [5.967, 2.21, 22.87], [8.77, 6.253, 14.413], [7.26, 2.008, 18.808], [2.324, 4.999, 18.726], [4.82, 0.459, 22.442], [10.073, 3.959, 22.448], [8.29, 2.278, 17.174], [7.636, 5.993, 19.329], [1.042, 7.459, 21.055], [6.294, 7.461, 21.058], [0.423, 3.873, 18.881], [4.821, 3.96, 22.442], [5.968, 5.71, 22.87], [5.801, 5.287, 15.821], [9.195, 10.072, 14.87], [8.627, 6.928, 17.052], [7.408, 2.211, 21.348], [3.526, 2.208, 22.812], [3.528, 5.711, 22.813], [0.721, 5.709, 22.868], [10.073, 7.459, 22.448], [6.26, 2.584, 16.579], [9.346, 7.45, 18.884], [3.57, 7.456, 20.857], [8.208, 4.36, 17.181], [9.134, 3.366, 15.005], [8.818, 3.958, 20.865], [7.408, 5.711, 21.35], [5.967, 9.212, 22.869], [4.107, 4.138, 18.908], [7.672, 8.878, 14.092], [3.836, 3.885, 16.896], [7.875, 7.301, 13.849], [9.369, 1.122, 13.676], [4.696, 7.442, 19.507], [0.165, 8.871, 14.478], [6.109, 8.747, 13.72], [4.641, 2.202, 18.95], [4.547, 2.959, 14.336], [1.959, 0.574, 15.692], [2.752, 8.046, 12.971], [7.176, 6.608, 12.503], [5.872, 1.821, 18.035], [5.03, 6.898, 15.592], [1.776, 2.274, 19.331], [0.276, 0.462, 16.254], [3.414, 6.798, 15.826], [5.196, 3.659, 15.766], [5.707, 6.37, 13.045]]}, "structure_after_r2SCAN": {"cell_angstrom": [10.5, 10.5, 28.0], "elements": "O O O Si O O Si O O Si Si Si O O Si Si O Si O Si O Si Si Si O O Si O Si O O O Si Si O O Si O O Si O O Si O O O O O O O O O O Si O Si Si O O Si O O O O O O O O Si O O O O Hf Hf O O O O O O O O Hf Hf O O Hf O O O Hf O O O O Hf Hf O O O O Hf O Hf O O O Hf O Hf Hf O O O O O Hf Hf Hf O O O Hf Hf O O Hf O Hf O O O Hf O Hf O O O O Hf O Hf O O Be O Be O Be O O Ge O O Be Be O O O Ge Be", "tags": "011011110011110001000010000011011101011110111101000011001110011110001010212112212221211212111111112222111222212212111221122122111222221121122211111111111111111111", "positions_angstrom": [[9.99, 1.163, 5.327], [7.009, 1.233, 10.869], [5.598, 7.464, 14.173], [6.334, 0.602, 7.116], [10.231, 8.204, 9.254], [9.244, 5.112, 11.308], [7.028, 2.802, 11.275], [0.511, 9.64, 11.132], [8.33, 4.993, 7.819], [7.31, 4.896, 9.083], [0.063, 1.782, 9.223], [3.683, 8.054, 9.33], [8.251, 9.436, 10.545], [3.039, 3.417, 12.327], [10.016, 8.405, 7.707], [2.273, 7.023, 6.937], [2.165, 5.665, 6.038], [8.284, 6.386, 11.358], [5.89, 4.426, 8.403], [10.462, 2.546, 6.116], [2.137, 4.033, 8.108], [7.879, 7.685, 5.893], [2.98, 3.202, 13.95], [8.198, 4.75, 6.202], [9.816, 9.944, 7.206], [5.176, 10.099, 6.564], [4.969, 8.501, 6.786], [7.59, 0.715, 6.098], [9.259, 2.826, 13.537], [7.411, 6.251, 9.956], [8.616, 7.689, 7.331], [5.478, 0.63, 17.501], [0.056, 4.215, 11.25], [9.723, 8.776, 10.683], [2.608, 6.528, 8.462], [7.653, 3.596, 9.99], [9.007, 10.452, 5.881], [2.361, 4.487, 14.664], [3.742, 4.751, 10.16], [7.817, 0.318, 9.848], [2.2, 1.839, 14.364], [3.49, 7.952, 6.342], [4.275, 4.257, 11.662], [9.417, 7.528, 11.611], [9.242, 0.944, 9.484], [5.212, 9.504, 12.691], [8.546, 9.016, 5.13], [0.022, 3.052, 10.159], [6.987, 0.029, 8.481], [0.841, 7.789, 6.986], [8.214, 6.169, 5.359], [1.482, 3.083, 5.755], [4.131, 7.882, 10.819], [3.84, 8.978, 12.108], [6.249, 7.796, 6.048], [5.566, 3.624, 7.004], [2.377, 5.004, 9.4], [5.497, 3.24, 11.399], [1.427, 0.946, 9.508], [2.477, 4.132, 6.523], [10.492, 2.224, 7.698], [7.908, 3.062, 12.602], [3.066, 10.247, 11.367], [2.462, 9.087, 9.161], [4.734, 5.49, 12.518], [5.664, 2.043, 7.316], [4.088, 3.887, 6.376], [4.992, 8.235, 8.375], [1.847, 10.131, 10.337], [6.736, 4.058, 5.955], [1.219, 5.172, 10.509], [9.41, 3.754, 5.772], [3.625, 0.718, 20.84], [3.912, 0.452, 18.78], [2.212, 5.975, 21.325], [0.055, 3.497, 12.708], [7.678, 9.147, 19.137], [8.833, 2.476, 22.805], [8.835, 9.472, 22.806], [6.061, 7.844, 16.7], [1.097, 0.726, 21.04], [6.348, 4.227, 21.04], [0.775, 9.476, 22.852], [9.589, 5.496, 15.863], [10.129, 0.725, 22.432], [0.606, 4.322, 16.894], [0.84, 6.636, 15.737], [2.213, 9.475, 21.326], [5.061, 6.179, 18.822], [8.834, 5.977, 22.808], [2.244, 9.888, 19.234], [2.296, 5.396, 16.43], [2.788, 9.754, 15.385], [10.297, 9.402, 18.477], [9.969, 2.314, 18.367], [4.91, 9.104, 18.896], [6.945, 6.145, 17.529], [0.727, 0.614, 18.454], [8.876, 7.72, 20.848], [3.583, 9.473, 22.798], [8.877, 0.721, 20.849], [0.775, 2.476, 22.853], [6.625, 9.546, 17.581], [8.07, 0.348, 16.513], [1.954, 8.108, 14.75], [6.349, 0.728, 21.04], [3.624, 4.222, 20.842], [1.096, 4.225, 21.037], [4.877, 7.725, 22.427], [10.439, 6.02, 19.08], [7.465, 9.476, 21.333], [2.211, 2.476, 21.325], [2.55, 1.089, 17.321], [6.023, 2.476, 22.854], [8.832, 6.348, 14.354], [7.327, 2.252, 18.832], [2.36, 5.22, 18.684], [4.876, 0.724, 22.426], [10.129, 4.225, 22.431], [8.341, 2.464, 17.184], [7.675, 6.262, 19.302], [1.098, 7.724, 21.039], [6.35, 7.727, 21.042], [0.468, 4.104, 18.874], [4.877, 4.225, 22.426], [6.023, 5.975, 22.854], [5.832, 5.453, 15.816], [9.208, 10.193, 14.9], [8.686, 7.118, 17.006], [7.463, 2.476, 21.332], [3.582, 2.473, 22.796], [3.584, 5.976, 22.797], [0.776, 5.974, 22.852], [10.129, 7.724, 22.431], [6.313, 2.801, 16.609], [9.38, 7.675, 18.862], [3.626, 7.721, 20.841], [8.262, 4.553, 17.183], [9.148, 3.481, 15.01], [8.874, 4.224, 20.849], [7.464, 5.976, 21.334], [6.023, 9.478, 22.853], [4.141, 4.371, 18.898], [7.707, 8.968, 14.069], [3.863, 4.055, 16.888], [7.928, 7.402, 13.83], [9.391, 1.215, 13.68], [4.699, 7.674, 19.473], [0.201, 9.026, 14.506], [6.15, 8.835, 13.687], [4.712, 2.453, 18.973], [4.578, 3.054, 14.364], [1.973, 0.737, 15.694], [2.769, 8.15, 12.964], [7.194, 6.684, 12.49], [5.94, 2.063, 18.072], [5.07, 7.05, 15.593], [1.862, 2.536, 19.306], [0.293, 0.619, 16.253], [3.455, 6.979, 15.829], [5.221, 3.824, 15.769], [5.732, 6.446, 13.047]]}, "run_times": ["melt and quench of 2 cells with the learned potential PET-MAD, 64 runs (162 atoms): 2,275 to 5,627 s each on 4 vCPUs (AMD EPYC, Intel Xeon).", "r²SCAN relaxation, 128 runs (162 atoms): 109 to 960 s each on 16 vCPUs (AMD EPYC, Intel Xeon).", "HSE06 single point, 4 runs (162 atoms): 334 to 816 s each on 16 vCPUs (AMD EPYC, Intel Xeon)."]}